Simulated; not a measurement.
{"formula": "Pb4Fe3O8Cl", "space_group": "P4/mmm", "property": "band gap and magnetic moments under pressure", "method": {"name": "r²SCAN+U (U = 2.5 eV on Fe), from cells of slightly less and more volume with the shape and atoms relaxed, at 0 K", "program": "dft", "known_error": "In our tests of r²SCAN on nine mostly stiff crystals without moments, the gap's dE/d ln V was on average 1.0 eV from the measured one and its dE/dP 7 meV per GPa, though a soft crystal's error per GPa can be many times that, and those tests say nothing of a magnet's slopes."}, "notes": ["The slopes leave out spin–orbit coupling, which can change them.", "The remaining notes are on the crystal's structure and ground state.", "In our tests on oxides, the gap in r²SCAN with a U missed measured ones by 0.5 eV on average, and was about as often too wide as too narrow.", "With spin–orbit coupling a gap in r²SCAN+U is usually too narrow, so it needn't be nearer the real one than the gap without.", "r²SCAN+U can choose the wrong magnetic order, or give one to a crystal that really has none."], "caution": "Some of these results are doubtful; see the notes after them.", "values": {"gap_slope_with_pressure_meV_per_GPa": null, "gap_slope_with_log_volume_eV": null, "least_direct_gap_slope_with_log_volume_eV": -2.81, "log_moment_slope_with_log_volume": 0.06, "hydrostatic_bulk_modulus_GPa": 87.0}, "structure": {"cell": {"a": 3.926, "c": 15.362}, "sites": [["Pb", "2g", 0, 0, 0.1155], ["Pb", "2g", 0, 0, 0.3781], ["Fe", "1c", 0.5, 0.5, 0], ["Fe", "2h", 0.5, 0.5, 0.2552], ["O", "2f", 0, 0.5, 0], ["O", "2h", 0.5, 0.5, 0.1339], ["O", "4i", 0, 0.5, 0.2871], ["Cl", "1d", 0.5, 0.5, 0.5]], "relaxed_in": "r²SCAN+U (U = 2.5 eV on Fe)", "starting_structure": "a calculated one from the Materials Project"}, "ground_state": {"method": "r²SCAN+U", "program": "dft", "energy_above_hull_meV_per_atom": 19, "band_gap_eV": 2.4, "band_gap_with_spin_orbit_eV": 2.05, "magnetic_order": "antiferromagnetic"}, "notes_on_the_results": {"notes": ["With 2% less and more volume (steps of 0.02 in ln V), and the shape and atoms relaxed, in the same magnetic order, the pressure changes by +1.86 and −1.62 GPa, which is a bulk modulus of 87.0 GPa. Each 1% of volume changes a by 0.18% and c by 0.64%.", "The r²SCAN+U gap changes by +6 meV when squeezed and by −38 meV when stretched. Those make no single slope, as the bottom of the conduction bands moves to another k-point when stretched. The squeezed side alone gives a dE/d ln V of −0.32 eV and the stretched side −1.89, and neither counts as a result.", "The least direct gap changes by +60 meV when squeezed and by −53 meV when stretched, so its dE/d ln V is −2.81 eV and its dE/dP is 32.3 meV per GPa.", "The integral of the spin density's size, which is 0.83 μB per atom, changes by −0.14% when squeezed and by +0.12% when stretched, so d ln m/d ln V is 0.06.", "Its elastic constants didn't settle whether the structure is mechanically stable, and these results are for it with its symmetry kept.", "The remaining notes are on the crystal's structure and ground state.", "The ground state's band edges weren't searched for again with spin–orbit coupling, so its gap with that may be too wide."]}, "run_times": {"this_property": ["r²SCAN+U relaxation in a fixed cell, 5 runs (32 atoms, 100 k-points, spin-polarised): from 24 s (1 step) to 55 s (5 steps) on 16 vCPUs (AMD EPYC), summing to 3.5 min.", "r²SCAN+U single point with band energies, 3 runs (32 atoms, 100 k-points, bands at 29 k-points, spin-polarised): 31 to 33 s each on 16 vCPUs (AMD EPYC), summing to 96 s.", "Together these used 82 vCPU-minutes."]}}